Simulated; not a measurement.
{"formula": "Pt2Sn3", "space_group": "P6_3/mmc", "property": "surface energy and work function", "of": {"face": "(0 0 0 1)", "termination": "Sn, with Pt at 0.93 Å beneath it as cut"}, "method": {"name": "r²SCAN on a slab", "program": "dft", "known_error": "In our r²SCAN tests, work functions were 0.2 eV too low on average and up to 0.7 (37 faces of 16 crystals), and five elements' mean surface energies within 21% of measurement; compounds' are untested."}, "notes": ["The surface stress is rough: in our test on one face of a metal, it went from 0.8 to 1.9 N/m with the mesh and the thickness.", "The cut breaks 18.2 Sn–Sn (3.14 Å) and 12.1 Pt–Sn (2.80 Å) bonds per nm², for the two new faces together.", "The slab is bare and stoichiometric. A learned potential (PET-OMat) chose its cut and starting positions, from which r²SCAN relaxed it. A reconstruction may have been missed, and no other thickness was tried.", "The values leave out spin–orbit coupling."], "values": {"surface_energy_J_per_m2": 0.83, "work_function_eV": 4.0, "tensile_surface_stress_averaged_over_directions_N_per_m": 1.6, "outer_atoms_move_out_from_slab_middle_A": {"Sn": -0.07}}, "structure": {"cell": {"a": 4.368, "c": 13.068}, "sites": [["Pt", "4f", "1/3", "2/3", 0.1428], ["Sn", "2b", 0, 0, 0.25], ["Sn", "4f", "1/3", "2/3", 0.5714]], "relaxed_in": "r²SCAN", "starting_structure": "a measured one from the Crystallography Open Database", "slab": {"atoms": 10, "thickness_A": 13.1, "surface_cell": {"a": 4.37, "b": 4.37, "gamma": 120.0}}}, "ground_state": {"method": "r²SCAN", "program": "dft", "energy_above_hull_meV_per_atom": 0, "magnetic_order": "none"}, "run_times": {"this_property": ["The learned potential PET-OMat, first guess at the structure, which DFT may not use (10 atoms): 11 s on 4 vCPUs (AMD EPYC).", "The learned potential PET-OMat, screening and relaxations of candidate slabs, 3 runs (at most 112 atoms): from 25 s (1 face) to 3.1 min (14 faces) on 16 vCPUs, summing to 4.8 min.", "r²SCAN relaxation in a fixed cell, 4 runs (cell with vacuum): from 21 s (10 atoms, 81 k-points, 4 steps) to 11 min (30 atoms, 27 k-points, 7 steps) on 16 vCPUs, summing to 22 min.", "r²SCAN single point, 3 runs (10 atoms): from 18 s (169 k-points, cell with vacuum) to 2.6 min (936 k-points) on 4 vCPUs (AMD EPYC), summing to 3.2 min.", "r²SCAN single point, 4 runs: from 29 s (10 atoms, 1,170 k-points) to 4.6 min (30 atoms, 52 k-points, cell with vacuum) on 16 vCPUs, summing to 7.9 min.", "Together these used 9.5 vCPU-hours.", "These runs were for 4 cuts of its faces together."]}}